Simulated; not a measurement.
{"formula": "MgTi2O5", "space_group": "Cmcm", "property": "a first look at the mean thermal expansion and, from orthorhombic up, each axis's", "method": {"name": "quasi-harmonic phonons in a learned potential, starting from the crystal as relaxed in r²SCAN", "program": "the learned potential PET-OMAD", "settings": {"potential": "PET-OMAD"}, "run_in": "PET-OMAD", "by_quantity": ["bulk modulus: PET-OMAD, Reuss's bound at 300 K, on a structure that the potential relaxed and DFT didn't", "Grüneisen parameter: PET-OMAD, quasi-harmonic to first order, on a structure that the potential relaxed and DFT didn't, at 300 K", "heat capacity: PET-OMAD, quasi-harmonic to first order, at constant pressure, on a structure that the potential relaxed and DFT didn't, at 300 K", "linear thermal expansion: PET-OMAD, quasi-harmonic to first order, on a structure that the potential relaxed and DFT didn't, at 300 K; a mean over directions", "mean linear thermal expansion: PET-OMAD, quasi-harmonic to first order, on a structure that the potential relaxed and DFT didn't; a mean over directions"], "in_general": "The potential, not DFT, relaxes the crystal, whose phonons are calculated with it pulled and pushed. Grüneisen's relation gives the expansion, at the volume of 0 K. A potential's phonons can change erratically with strain. Which axis expands most is often wrong. The potential gives the forces and stresses. Our own scripts relax the crystal and take its compliance and force constants by finite differences, phonopy interpolates those, and the scripts sum over the modes.", "caveats": ["In our test PET-OMAD ranked the axes rightly for only 11 of 22 crystals. It leaves out electrons, spins, defects, melting and other changes of phase, and any anharmonicity beyond the modes' shift with strain.", "This first-order formula was chosen here over the full quasi-harmonic one because it matched measured expansions better, and this crystal may have been among those compared.", "Real samples have Mg and Ti partly exchanged. This is the fully ordered structure."]}, "caution": "Some of these results are doubtful; see the notes after them.", "values": {"mean_linear_thermal_expansion_at_300_K_by_a_learned_potential_in_10⁻⁶/K": 7.3, "mean_linear_thermal_expansion_from_300_to_1000_K_by_a_learned_potential_in_10⁻⁶/K": 9.1, "mean_Grüneisen_parameter_at_300_K_by_a_learned_potential": 1.31, "thermal_pressure_coefficient_at_300_K_by_a_learned_potential_in_MPa/K": 3.56, "Reuss_bulk_modulus_at_300_K_by_a_learned_potential_in_GPa": "160.6 (and 167.6 at 0 K without vibrations)", "heat_capacity_at_constant_pressure_at_300_K_by_a_learned_potential_in_J/(K·mol_of_atoms)": 18.8, "thermal_expansion_along_a_at_300_K_by_a_learned_potential_in_10⁻⁶/K": 2.6, "thermal_expansion_along_b_at_300_K_by_a_learned_potential_in_10⁻⁶/K": 8.5, "thermal_expansion_along_c_at_300_K_by_a_learned_potential_in_10⁻⁶/K": 10.8}, "structure": {"cell": {"a": 3.728, "b": 9.724, "c": 10.015}, "sites": [["Mg", "4c", 0, 0.196, 0.25], ["Ti", "8f", 0, 0.1328, 0.5672], ["O", "4c", 0, 0.7833, 0.25], ["O", "8f", 0, 0.0465, 0.113], ["O", "8f", 0, 0.3137, 0.0623]], "relaxed_in": "r²SCAN", "starting_structure": "a calculated one from the Materials Project"}, "notes_on_the_results": {"notes": ["Thermal expansion, quasi-harmonic to first order, in the learned potential PET-OMAD, which learned PBEsol. The potential itself relaxed the crystal, to 11.30 Å³ per atom, and every value here is for that structure, which DFT didn't relax. The phonons are on a dense mesh, with the crystal pulled and pushed a little. The axes are those of its cell in Cmcm, with a = 3.72, b = 9.71 and c = 10.00 Å. The values along them are very unsure: the length of our pulls alone can part two equivalent directions by 10 × 10⁻⁶/K, as it did when hcp Zr was treated as orthorhombic. In our test PET-OMAD ranked the axes rightly for only 11 of 22 crystals. It leaves out electrons, spins, defects, melting and other changes of phase, and any anharmonicity beyond the modes' shift with strain.", "At 300 K the mean linear coefficient is 7.3 × 10⁻⁶/K: 2.6 along a, 8.5 along b and 10.8 along c. The mean coefficient is 2.0 at 100 K, 5.4 at 200 K, 8.3 at 400 K, 8.9 at 500 K, 9.4 at 700 K, 9.7 at 1000 K and 9.8 at 1300 K, and averages 9.1 from 300 to 1000 K. The modes and the stiffness are kept as at 0 K, so a real crystal's coefficient usually rises further when hot.", "At 300 K the coefficient is the mean Grüneisen parameter, 1.31, times the heat capacity, 2.72 J/(K cm³), over three times the bulk modulus, 162.6 GPa by Reuss's bound, all at the volume that zero-point motion gives at 0 K. The first two multiply to the thermal pressure coefficient, by which the pressure rises at fixed volume: 3.56 MPa/K.", "The lowest third of the modes, at 192 cm⁻¹ on average and with 47% of their kinetic energy on O, have a Grüneisen parameter of 1.00, and add 2.3 × 10⁻⁶/K to the mean coefficient. For the middle third (360 cm⁻¹, 58% on O) those are 1.52 and 3.0, and for the highest (596 cm⁻¹, 82% on O) 1.54 and 2.0.", "If the cell were held, the thermal pressure would grow by 3.09 along a, 3.72 along b and 3.71 along c, in MPa/K. The compliances that turn that into strain, at the volume of 0 K, are S₁₁ = 4.71, S₂₂ = 5.06, S₃₃ = 4.82, S₁₂ = −2.11, S₁₃ = −1.10 and S₂₃ = −1.01 per TPa.", "Zero-point motion changes the static crystal's volume by +0.87%, and warming to 300 K by a further +0.33%. That takes the bulk modulus from the static crystal's 167.6 GPa to 160.6. The heat capacity at 300 K is 18.7 J/(K·mol of atoms) at constant volume, and 18.8 at constant pressure."], "on_the_method": {"caveats": ["The phonons are on a dense mesh, with the crystal pulled and pushed a little. The axes are those of its cell in Cmcm, with a = 3.72, b = 9.71 and c = 10.00 Å. The values along them are very unsure: the length of our pulls alone can part two equivalent directions by 10 × 10⁻⁶/K, as it did when hcp Zr was treated as orthorhombic."]}}, "run_times": {"this_calculation": ["The learned potential PET-OMAD, relaxation (16 atoms): 12 s on 4 vCPUs (Intel Xeon).", "The learned potential PET-OMAD, relaxation, and quasi-harmonic phonons in supercells (16-atom unit cell): 2.6 min on 4 vCPUs (Intel Xeon).", "Together these used 11 vCPU-minutes."]}}